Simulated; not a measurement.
{"formula": "Bi2CdGeO6", "space_group": "Pbcn", "property": "spin–orbit splittings at the band edges", "method": {"name": "r²SCAN with spin–orbit coupling", "program": "dft", "known_error": "In our tests on 11 semiconductors with no atom heavier than tellurium, r²SCAN's split-off energies were typically 5% under the measured ones (in Carrier and Wei, arXiv:cond-mat/0403409), while its gaps are usually too narrow, and its spin splittings have had only one test against measurement (Sakano et al., arXiv:1205.3005)."}, "notes": ["The bands, and so the gap, were made self-consistent with spin–orbit coupling, with no atom moved.", "The crystal has an inversion, which with time reversal keeps every level twofold, so no band's spins are split.", "The remaining notes are on the crystal's structure and ground state.", "The gap of an oxide of Zn, Cd, In or tetravalent Sn in r²SCAN is often half the real one.", "With spin–orbit coupling a gap in r²SCAN is usually too narrow, so it needn't be nearer the real one than the gap without."], "caution": "The crystal's structure or ground state is in some doubt; see the notes after the results.", "values": {"r²SCAN_gap_without_the_coupling_eV": 2.45, "r²SCAN_gap_with_the_coupling_eV": 2.27, "valence_top_at": "Γ", "conduction_bottom_at": "Γ", "valence_spin_splitting_meV": 0, "valence_spin_splitting_coefficient_α_eV_Å": 0, "conduction_spin_splitting_meV": 0, "conduction_spin_splitting_coefficient_α_eV_Å": 0}, "structure": {"cell": {"a": 10.507, "b": 10.136, "c": 5.629}, "sites": [["Bi", "8d", 0.2416, 0.1094, 0.2113], ["Cd", "4c", 0, 0.3887, 0.25], ["Ge", "4c", 0, 0.8481, 0.25], ["O", "8d", 0.0732, 0.2492, 0.5314], ["O", "8d", 0.1227, 0.0529, 0.8699], ["O", "8d", 0.1474, 0.4713, 0.0094]], "relaxed_in": "r²SCAN", "starting_structure": "a calculated one from the Materials Project"}, "ground_state": {"method": "r²SCAN", "program": "dft", "energy_above_hull_meV_per_atom": 0, "magnetic_order": "none"}, "notes_on_the_results": {"notes": ["Without the coupling, neither edge is a threefold level that lies clear of the other bands, so no split-off energy is given.", "The remaining notes are on the crystal's structure and ground state.", "The ground state's band edges weren't searched for again with spin–orbit coupling, so its gap with that may be too wide."]}, "run_times": {"this_property": ["r²SCAN+SOC single point with band energies (40 atoms, 16 k-points, with a search for the band edges over many further k-points): 58 s on 16 vCPUs (AMD EPYC)."]}}